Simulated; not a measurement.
{"formula": "Cu7Ag", "space_group": "P-1", "property": "plasma frequency and Fermi velocity", "method": {"name": "r²SCAN", "program": "The DFT code and BoltzTraP2 26.3.1", "known_error": "In our tests on 28 metals, its plasma frequencies missed the measured ones by 13% in the median and were mostly too high, most of all in the magnets Fe and FeSn, at 1.7 and 2.6 times the measured."}, "notes": ["The sums over the Fermi surface are at 300 K, without spin–orbit coupling. The plasma frequency is Drude's, unscreened. All electrons are taken to have one mean free path λ, which isn't calculated. Correlations that make electrons heavier are left out."], "caution": "Some of these results are doubtful; see the notes after them.", "values": {"plasma_frequency_eV": 8.45, "rms_fermi_velocity_1e5_m_per_s": 10.9, "resistivity_times_mean_free_path_1e-16_ohm_m2": 7.65, "lowest_plasma_frequency_eV": 8.11, "highest_plasma_frequency_eV": 8.69, "resistivity_times_mean_free_path_along_best_axis_1e-16_ohm_m2": 7.32, "resistivity_times_mean_free_path_along_worst_axis_1e-16_ohm_m2": 8.2}, "structure": {"cell": {"a": 4.461, "b": 4.467, "c": 5.201, "alpha": 90.28, "beta": 106.65, "gamma": 99.87}, "sites": [["Cu", "1a", 0, 0, 0], ["Cu", "2i", -0.0003, 0.4983, 0.7599], ["Cu", "2i", 0.4892, 0.7496, 0.1175], ["Cu", "2i", 0.4976, 0.7355, 0.6314], ["Ag", "1b", 0, 0, 0.5]], "relaxed_in": "r²SCAN", "starting_structure": "a calculated one from the Open Quantum Materials Database"}, "ground_state": {"method": "r²SCAN", "program": "dft", "energy_above_hull_meV_per_atom": 61, "magnetic_order": "none"}, "notes_on_the_results": {"notes": ["The plasma frequency is 8.69 eV at 12° from the normal to the ac plane, 8.55 at 13° from a and 8.11 at 10° from the normal to the ab plane, with a root mean square of 8.45. On their own k-mesh, these sums have 0.28 states per eV and atom at the Fermi level.", "The resistivity times λ is 7.32 × 10⁻¹⁶ Ω m² at 10° from the normal to the ac plane, 7.50 at 10° from a and 8.20 at 9° from the normal to the ab plane, with a harmonic mean of 7.65.", "These figures aren't quite converged: between the two densest k-meshes that were used, the lowest, the middle and the highest plasma frequency differ by 0.39, 0.23 and 0.17 eV, and their root mean square by 3%.", "A check of the slopes at some points suggests that the interpolation makes the plasma frequency about 5% too low.", "The remaining notes are on the crystal's structure and ground state.", "Another structure of this formula, one from OQMD in space group Pmmm, lies 10 meV per atom below the crystal."]}, "run_times": {"this_property": ["r²SCAN single point with band energies, 20 runs (8 atoms, 480 k-points): from 13 s (bands at 320 k-points) to 31 s (bands at 809 k-points) on 16 vCPUs (AMD EPYC), summing to 7.0 min.", "BoltzTraP2, band interpolation and Boltzmann transport, 2 runs (8 atoms, 5 bands): 11 s (424 irreducible k-points) and 13 s (1,126 irreducible k-points) on 4 vCPUs (Intel Xeon).", "BoltzTraP2, band interpolation and Boltzmann transport, 2 runs (8 atoms, 5 bands): 38 s (3,236 irreducible k-points) and 3.3 min (9,302 irreducible k-points) on 32 vCPUs.", "Together these used 4.0 vCPU-hours."]}}